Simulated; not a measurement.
{"series": "adsorption of a growth species, as the reaction changes (crystal: InP; face: (001)-2×2; cover: H)", "what_changes": "the reaction", "about": "These values are gathered from the members' own records, and the series may have further members that aren't given here. A pair of members is compared in the methods that have both. The methods disagree on it if two put it in opposite orders, each by more than any stated margin, and it's otherwise too close to tell if one is within that margin. Signs are counted likewise. A percentage is null where the mean size is within the margin. Agreement between methods doesn't show that they're right.", "quantities": [{"quantity": "the adsorption energy, in eV", "methods_and_checks": ["Plane-wave PAW DFT on slabs in the DFT code, with no zero-point terms. A learned potential proposed the structures, r²SCAN+rVV10 converged them, and any other method is a single point on those. This sort of step hasn't been checked against measurements. Where 17 of our saddles' energies from the gas were set against experiments, mostly for small molecules on silicon and metals, r²SCAN+rVV10 was off by 0.38 eV on average (70% of their mean size), and too low in 16. On the same structures the error was 0.30 eV (55%) in rev-vdW-DF2, 0.28 eV (51%) in RPBE. RPBE has no dispersion term, so can put a state that dispersion binds, as it does a large adsorbed molecule, far too high. The methods' agreement is therefore also counted without it."], "members": [{"member": "As₂(g) → As₂*", "note": "Its own record lists a doubt. It opens a bond of the surface's as it binds.", "r²SCAN+rVV10": -2.35, "HSE06-D3(BJ)": -2.65, "rev-vdW-DF2": -2.13, "RPBE": -1.54, "ωB97M-V": -2.05}, {"member": "GaCH₃(g) → GaCH₃*", "note": "Its own record lists a doubt. It opens a bond of the surface's as it binds.", "r²SCAN+rVV10": -2.65, "HSE06-D3(BJ)": -2.67, "rev-vdW-DF2": -2.19, "RPBE": -1.83, "ωB97M-V": -2.44}], "agreement": {"margin": 0.03, "all methods but RPBE": {"on_each_member's_sign": {"agree": 2, "disagree": 0}, "on_each_pair's_order": {"agree": 0, "disagree": 0, "too_close_to_tell": 1}}, "all methods": {"on_each_member's_sign": {"agree": 2, "disagree": 0}, "on_each_pair's_order": {"agree": 0, "disagree": 0, "too_close_to_tell": 1}}, "HSE06-D3(BJ) against r²SCAN+rVV10": {"on_each_member's_sign": {"agree": 2, "disagree": 0}, "on_each_pair's_order": {"agree": 0, "disagree": 0, "too_close_to_tell": 1}, "mean_difference": -0.16, "mean_absolute_difference_as_percent_of_the_mean_size": 6.4, "mean_absolute_difference_in_changes_between_members_as_percent_of_their_mean_size": 93.3}, "rev-vdW-DF2 against r²SCAN+rVV10": {"on_each_member's_sign": {"agree": 2, "disagree": 0}, "on_each_pair's_order": {"agree": 1, "disagree": 0}, "mean_difference": 0.34, "mean_absolute_difference_as_percent_of_the_mean_size": 13.6, "mean_absolute_difference_in_changes_between_members_as_percent_of_their_mean_size": 80.0}, "ωB97M-V against r²SCAN+rVV10": {"on_each_member's_sign": {"agree": 2, "disagree": 0}, "on_each_pair's_order": {"agree": 1, "disagree": 0}, "mean_difference": 0.255, "mean_absolute_difference_as_percent_of_the_mean_size": 10.2, "mean_absolute_difference_in_changes_between_members_as_percent_of_their_mean_size": 30.0}, "RPBE against r²SCAN+rVV10": {"on_each_member's_sign": {"agree": 2, "disagree": 0}, "on_each_pair's_order": {"agree": 1, "disagree": 0}, "mean_difference": 0.815, "mean_absolute_difference_as_percent_of_the_mean_size": 32.6, "mean_absolute_difference_in_changes_between_members_as_percent_of_their_mean_size": 3.3}}}]}